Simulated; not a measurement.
{"reaction": "SiMe3(NHSiMe3) + HF → SiMe2F(NHSiMe3) + CH4", "what": "Exchange of Me in hexamethyldisilazane (HMDS) with HF, in the gas", "ligands": {"Me": "methyl", "NHSiMe3": "trimethylsilylamido"}, "about": "Each species is calculated as one uncharged molecule in vacuum, in its lowest form found, whatever its form in a real solid, liquid or vapour. Molecules are chosen to fill series, and some have never been made.", "series": ["Exchange of Me in SiMe3Z with HF, in the gas", "Exchange of Me in SiMe3(NHSiMe3) with a co-reactant, in the gas"], "method": {"program": "The DFT code, in Gaussian basis sets, with all electrons and scalar relativity (X2C).", "structures": "Shapes, conformers and spins were searched with the learned potential OrbMol-v2. The lowest few of each spin were then relaxed in PBE0-D3(BJ), which also gave the harmonic vibrations. That used x2c-TZVPPall on C and H, and the energies' basis on other atoms.", "energies": "Single points on those structures, each with a search for lower electronic states, in x2c-TZVPPall (quadruple zeta from K on) with added diffuse functions, and with no counterpoise correction. Open shells are unrestricted, and so is a singlet where that lowers it. Each species has the spin that is lowest in ωB97M-V, which is the main method. ωB97M(2) is a double hybrid.", "CCSD(T)": "On restricted Hartree–Fock orbitals, in x2c-TZVPPall, plus MP2's change on going to x2c-QZVPPall with added diffuse functions. Hf to Hg instead have cc-pwCVTZ-PP and cc-pwCVQZ-PP, with core potentials. The valence is correlated, with any shells just under it, and the rest is frozen. It isn't extrapolated to a complete basis.", "thermal_terms": "An ideal gas at 1 bar, of rigid rotors with PBE0-D3(BJ)'s unscaled harmonic vibrations. The entropy of modes under about 100 cm⁻¹ is damped by Grimme's formula. Only one conformer counts, so entropies and free energies of floppy molecules are rough. All the methods share these terms, and the spin–orbit shift.", "charges_and_bond_orders": "Intrinsic charges and spin populations come from the DFT code's own form of intrinsic atomic orbitals, and bond orders are Wiberg–Mayer indices in similar orbitals.", "spin_orbit_coupling": "Only degenerate radicals' first-order lowering is counted, from their PBE0 orbitals, or for a free atom from the DFT code's built-in PBE atom."}, "check_against_measurements": "On 30 measured exchange enthalpies (nearly all the mean, per ligand, of replacing all of a centre's halides, methyls or hydrides with HF or water), ωB97M-V is off by a mean of 5 kJ/mol (11%), and passes the marks that were set beforehand. Its changes between like molecules are 19% off, and 58 of the 58 clear ones have the right sign. The other methods' mean errors are PBE0-D3(BJ) 15% on 32, r²SCAN-D4 10% on 32, ωB97M(2) 9.7%, CCSD(T) 7.6%. Cases that the two ωB97M functionals were probably fitted to don't count for those.", "check_of_the_search": "Of 139 random reactions that were searched again, with 2.5 times the effort and other random starts, 0 of 263 species and 2 of 32 saddles came out over 4 kJ/mol lower. The largest fall in a barrier was 41 kJ/mol (13%). The reaction enthalpies moved by a mean of 0.1 kJ/mol (0.04%). That leaves out 1 whose repeat hadn't ended.", "products_less_reactants": {"enthalpy_at_298_K_kJ_per_mol": {"ωB97M-V": -161.5, "PBE0-D3(BJ)": -152.4, "r²SCAN-D4": -166.8, "ωB97M(2)": -161.3, "CCSD(T)": -161.1}, "agreement": "The 5 values agree on its sign. They span 14 kJ/mol, or 9% of ωB97M-V's.", "its_parts_kJ_per_mol": {"ωB97M-V electronic energy": -164.8, "spin–orbit shift": 0.0, "PBE0-D3(BJ) zero-point energy": 4.9, "heating to 298 K": -1.6}, "PBE0-D3(BJ)_entropy_at_298_K_J_per_mol_K": 1, "ωB97M-V_Gibbs_energy_at_1_bar_kJ_per_mol": {"298 K": -162, "500 K": -162, "700 K": -160}, "D3(BJ)_dispersion's_part_of_PBE0's_value_kJ_per_mol": 7.4}, "barrier": {"path": "One step, in the reactant's spin, in which one molecule of the co-reactant binds to the centre, and passes a hydrogen to the leaving ligand's donor atom. No other mechanism was searched, and one may be faster. Any complex of the two reactants isn't calculated here. Where a Lewis acid meets a base such as NH3 or H2O, the barrier from their complex can be higher by 100 kJ/mol or more.", "search": "It's the lowest found in 32 tries with the learned potential OrbMol-v2, refined in PBE0-D3(BJ). Only the potential's own saddle, which lies close by, was followed downhill to both sides.", "check_against_measurements": "This kind of step is unchecked, as the check had no such case. A check on 9 measured activation energies (of β-hydride elimination from alkyls of B, Al and Ga, and of the decay of SiH4, Si2H6 and GeH4) missed its marks, as only 5 gave a saddle in PBE0. With ωB97M-V added for such saddles, 9 of the same cases give one, and ωB97M-V is off by a mean of 10 kJ/mol (6.3%), and most on Si2H6, whose saddle lies under its products. Its changes between like molecules are 83% off, and too few are clear for a verdict.", "from_the_separate_reactants_to_the_saddle_without_tunnelling": {"enthalpy_at_298_K_kJ_per_mol": {"ωB97M-V": 119.6, "PBE0-D3(BJ)": 118.3, "r²SCAN-D4": 103.7, "ωB97M(2)": 127.0, "CCSD(T)": 133.3}, "agreement": "The 5 values agree on its sign. They span 30 kJ/mol, or 25% of ωB97M-V's.", "its_parts_kJ_per_mol": {"ωB97M-V electronic energy": 124.1, "spin–orbit shift": 0.0, "PBE0-D3(BJ) zero-point energy": 2.1, "heating to 298 K": -6.7}, "PBE0-D3(BJ)_entropy_at_298_K_J_per_mol_K": -156, "ωB97M-V_Gibbs_energy_at_1_bar_kJ_per_mol": {"298 K": 166, "500 K": 198, "700 K": 230}, "D3(BJ)_dispersion's_part_of_PBE0's_value_kJ_per_mol": -5.5}, "saddle_in_PBE0-D3(BJ)": {"imaginary_wavenumber_cm⁻¹": 832, "breaking": [{"bond": "F–H", "length_Å": 1.233, "order": 0.28}, {"bond": "Si–C", "length_Å": 2.167, "order": 0.39}], "forming": [{"bond": "C–H", "length_Å": 1.293, "order": 0.46}, {"bond": "Si–F", "length_Å": 2.092, "order": 0.2}], "moving_hydrogen's_intrinsic_charge_e": 0.34, "centre's_intrinsic_charge_e": 1.41, "atoms_Å": "Si 0.000 0.000 0.000; C -0.882 0.146 -1.974; H -0.605 -0.857 -2.290; H -0.814 0.783 -2.866; H -1.916 0.182 -1.641; C 1.747 -0.640 -0.044; H 1.846 -1.515 0.603; H 2.025 -0.937 -1.058; H 2.447 0.131 0.276; C -1.060 -1.526 0.338; H -0.827 -1.887 1.344; H -0.841 -2.341 -0.355; H -2.133 -1.326 0.295; C 1.704 2.946 1.795; Si -0.144 2.728 1.639; C -0.855 3.985 0.454; C -0.944 2.965 3.319; N -0.558 1.089 1.186; H 2.189 2.816 0.828; H 2.124 2.220 2.496; H 1.941 3.946 2.166; H -0.663 5.002 0.807; H -1.937 3.863 0.361; H -0.409 3.874 -0.534; H -2.027 2.828 3.269; H -0.759 3.974 3.695; H -0.547 2.259 4.053; H -1.255 0.675 1.788; F 0.807 1.690 -0.930; H -0.016 0.998 -1.533"}}, "rates": {"method": "Transition-state theory for this one path, with no tunnelling or recrossing, for a free precursor molecule in 100 Pa of the co-reactant. It's capped where the step or its reverse would outrun the collisions of hard spheres 5 Å across. Where the two bind by over about 90 kJ/mol, most of the precursor can be held as their complex, and reacts more slowly than this. It's the forward rate alone, in the high-pressure limit, so a small molecule at a reactor's pressure can be far slower, and a surface far faster. The rates aren't checked against measurements, and an error of 10 kJ/mol changes one 8-fold at 300 °C. The methods share their entropies, whose error can be tenfold too, and isn't in the spread.", "200 °C": {"log10_of_the_rate_per_s": {"ωB97M-V": -11.4, "PBE0-D3(BJ)": -11.3, "r²SCAN-D4": -9.6, "ωB97M(2)": -12.2, "CCSD(T)": -12.9}, "spread_across_methods_in_powers_of_ten": 3.3, "in_ωB97M-V": {"set_by": "the saddle", "ΔH_kJ_per_mol": 118, "log10_of_the_prefactor_of_exp(−ΔH/RT)_per_s": 1.7}}, "300 °C": {"log10_of_the_rate_per_s": {"ωB97M-V": -9.0, "PBE0-D3(BJ)": -8.9, "r²SCAN-D4": -7.6, "ωB97M(2)": -9.7, "CCSD(T)": -10.3}, "spread_across_methods_in_powers_of_ten": 2.7, "in_ωB97M-V": {"set_by": "the saddle", "ΔH_kJ_per_mol": 118, "log10_of_the_prefactor_of_exp(−ΔH/RT)_per_s": 1.7}}, "400 °C": {"log10_of_the_rate_per_s": {"ωB97M-V": -7.4, "PBE0-D3(BJ)": -7.3, "r²SCAN-D4": -6.1, "ωB97M(2)": -8.0, "CCSD(T)": -8.4}, "spread_across_methods_in_powers_of_ten": 2.3, "in_ωB97M-V": {"set_by": "the saddle", "ΔH_kJ_per_mol": 118, "log10_of_the_prefactor_of_exp(−ΔH/RT)_per_s": 1.8}}}, "species": [{"species": "SiMe3(NHSiMe3)", "name": "hexamethyldisilazane (HMDS)", "formula": "C6H19NSi2", "spin": "singlet", "starts_relaxed": {"by the learned potential": 32, "by DFT, until clearly higher": 2}, "in_PBE0-D3(BJ)": {"bonds_to_the_centre": [{"ligand": "Me", "count": 3, "distances_Å": {"Si–C": 1.874}, "bond_order": 0.85, "relaxed_force_constant_N_per_m": 280, "ligand's_intrinsic_charge_e": -0.32}, {"ligand": "NHSiMe3", "count": 1, "distances_Å": {"Si–N": 1.733}, "bond_order": 0.86, "relaxed_force_constant_N_per_m": 394, "ligand's_intrinsic_charge_e": -0.37}], "angles_degrees": {"C–Si–C": [108, 109, 110], "C–Si–N": [108, 110, 112]}, "centre's_charge_e": {"intrinsic": 1.3, "Bader": 2.94}, "dipole_moment_D": 0.47, "highest_filled_level_eV": -6.8, "orbital_gap_eV": 6.47, "zero_point_energy_kJ_per_mol": 624.8, "entropy_at_298_K_J_per_mol_K": 520, "strongest_harmonic_infrared_bands_[cm⁻¹,km/mol]": [[857, 183], [867, 127], [947, 331], [1181, 253], [1273, 225]], "atoms_Å": "Si 0.000 0.000 0.000; C 0.710 0.277 -1.712; H 1.127 -0.645 -2.123; H 1.507 1.024 -1.689; H -0.061 0.635 -2.398; C 1.370 -0.615 1.118; H 0.992 -0.833 2.119; H 1.813 -1.529 0.716; H 2.173 0.120 1.216; C -1.372 -1.268 -0.102; H -1.780 -1.488 0.887; H -1.008 -2.204 -0.532; H -2.190 -0.913 -0.734; C 1.619 3.297 0.466; Si 0.067 2.828 1.403; C -1.168 4.233 1.353; C 0.532 2.477 3.183; N -0.678 1.454 0.655; H 1.390 3.550 -0.571; H 2.348 2.483 0.459; H 2.101 4.161 0.929; H -0.763 5.126 1.835; H -2.089 3.967 1.878; H -1.428 4.495 0.325; H -0.349 2.202 3.768; H 0.990 3.351 3.654; H 1.244 1.651 3.247; H -1.682 1.515 0.580"}}, {"species": "HF", "name": "hydrogen fluoride", "formula": "HF", "smiles": "F", "spin": "singlet"}, {"species": "SiMe2F(NHSiMe3)", "name": "fluorodimethyl(trimethylsilylamino)silane", "formula": "C5H16FNSi2", "spin": "singlet", "starts_relaxed": {"by the learned potential": 32, "by DFT, until clearly higher": 3}, "in_PBE0-D3(BJ)": {"bonds_to_the_centre": [{"ligand": "Me", "count": 2, "distances_Å": {"Si–C": 1.857}, "bond_order": 0.87, "relaxed_force_constant_N_per_m": 302, "ligand's_intrinsic_charge_e": -0.3}, {"ligand": "F", "count": 1, "distances_Å": {"Si–F": 1.615}, "bond_order": 0.62, "relaxed_force_constant_N_per_m": 462, "ligand's_intrinsic_charge_e": -0.57}, {"ligand": "NHSiMe3", "count": 1, "distances_Å": {"Si–N": 1.709}, "bond_order": 0.9, "relaxed_force_constant_N_per_m": 436, "ligand's_intrinsic_charge_e": -0.35}], "angles_degrees": {"C–Si–C": [113], "C–Si–F": [106], "C–Si–N": [110, 111], "F–Si–N": [110]}, "centre's_charge_e": {"intrinsic": 1.54, "Bader": 3.06}, "dipole_moment_D": 1.82, "highest_filled_level_eV": -7.34, "orbital_gap_eV": 6.99, "zero_point_energy_kJ_per_mol": 537.0, "entropy_at_298_K_J_per_mol_K": 509, "strongest_harmonic_infrared_bands_[cm⁻¹,km/mol]": [[863, 115], [882, 155], [904, 166], [964, 308], [1190, 280]], "atoms_Å": "Si 0.000 0.000 0.000; C 1.019 -0.054 -1.551; H 0.935 0.885 -2.102; H 2.076 -0.207 -1.319; H 0.695 -0.864 -2.207; C -1.809 0.280 -0.312; H -1.961 1.225 -0.837; H -2.374 0.328 0.621; H -2.230 -0.522 -0.921; F 0.502 1.293 0.826; C 0.456 -3.378 3.045; Si -0.655 -2.113 2.231; C -1.126 -0.776 3.449; C -2.207 -2.949 1.604; N 0.251 -1.425 0.909; H 0.754 -4.157 2.339; H -0.057 -3.866 3.877; H 1.362 -2.912 3.439; H -0.236 -0.287 3.850; H -1.696 -1.192 4.284; H -1.742 -0.004 2.982; H -1.962 -3.738 0.889; H -2.769 -3.400 2.426; H -2.866 -2.237 1.103; H 1.138 -1.877 0.745"}}, {"species": "CH4", "name": "methane", "formula": "CH4", "smiles": "C", "spin": "singlet"}], "run_times": ["search over shapes, conformers and spins, with the learned potential OrbMol-v2, 4 runs (2 to 28 atoms): 10 to 109 s each on 4 vCPUs (AMD EPYC).", "PBE0-D3(BJ) relaxations and vibrations, in the DFT code (28 atoms): 66 s on 16 vCPUs (AMD EPYC).", "single points in four functionals, with PBE0's charges and bond orders, in the DFT code, 2 runs (28 to 30 atoms): 66 to 73 s each on 16 vCPUs (AMD EPYC).", "PBE0-D3(BJ) relaxations and vibrations, in the DFT code, 2 runs (2 to 5 atoms): 4 to 7 s each on 4 vCPUs (AMD EPYC).", "single points in four functionals, with PBE0's charges and bond orders, in the DFT code, 2 runs (2 to 5 atoms): 9 to 14 s each on 4 vCPUs (AMD EPYC).", "PBE0-D3(BJ) relaxations and vibrations, in the DFT code (25 atoms): 133 s on 8 vCPUs (AMD EPYC).", "single points in four functionals, with PBE0's charges and bond orders, in the DFT code (25 atoms): 96 s on 8 vCPUs (AMD EPYC).", "CCSD(T) in a triple-zeta basis, and MP2 in a quadruple-zeta one, in the DFT code, 2 runs (28 to 30 atoms): 27 to 36 s each on one H200.", "CCSD(T) in a triple-zeta basis, and MP2 in a quadruple-zeta one, in the DFT code, 2 runs (2 to 5 atoms): 3 to 5 s each on 4 vCPUs (AMD EPYC).", "CCSD(T) in a triple-zeta basis, and MP2 in a quadruple-zeta one, in the DFT code (25 atoms): 319 s on 32 vCPUs (AMD EPYC).", "search for the saddle point, with the learned potential OrbMol-v2 (30 atoms): 445 s on 4 vCPUs (AMD EPYC).", "PBE0-D3(BJ) saddle search and vibrations, in the DFT code (30 atoms): 97 s on 16 vCPUs (AMD EPYC)."]}